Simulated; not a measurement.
{"formula": "CdZnSe2", "space_group": "I-42d", "property": "point defect", "of": {"defect": "Eu on Cd's site"}, "method": {"name": "HSE06 supercell at one k-point, with the atoms held where r²SCAN+rVV10 left them after a search in PBEsol, and corrected for its size", "program": "VASP 6.6.1, with our DFT code for the band gap and the permittivities, and pydefect 0.10.1 for the correction", "known_error": "Levels of a 4f shell weren't checked against measurement, but in r²SCAN Eu's lay 1.1 and 2.9 eV nearer the valence band, in two crystals, than an empirical model of spectra puts them."}, "notes": ["Charges from +1 to −1 were calculated, in a supercell of 48 atoms whose images lie 11.0 Å apart. There, at one mean-value k-point, away from Γ, VASP relaxed ten defect structures with PBEsol, and then, with r²SCAN+rVV10, the best at each charge that the defect held. A relaxation stops, often at its first step in the second functional, once it is predicted to gain under 4 meV more in the first or 8 meV in the second, and that gain is counted. One that runs out of steps may have up to 50 meV left. The size correction (after Kumagai and Oba) uses a static permittivity of 9.7.", "Each charge's spin was set by Hund's rule.", "The remaining notes are on the crystal's structure and ground state.", "The gap in r²SCAN+rVV10 is typically 20 to 30% too narrow, by our tests."], "caution": "Some of these results are doubtful; see the notes after them.", "values": {"stable_charges": null, "transition_levels": null}, "structure": {"cell": {"a": 5.895, "c": 11.604}, "sites": [["Cd", "4a", 0, 0, 0], ["Zn", "4b", 0, 0, 0.5], ["Se", "8d", 0.278, 0.25, 0.125]], "relaxed_in": "r²SCAN+rVV10", "starting_structure": "a calculated one from the Alexandria database"}, "ground_state": {"method": "r²SCAN+rVV10", "program": "our DFT code", "energy_above_hull_meV_per_atom": 4, "magnetic_order": "none"}, "notes_on_the_results": {"notes": ["VASP then ran HSE06 on two of the defect's structures and on the perfect cell, with the atoms held. Those are the states that were stable in r²SCAN or might become so, with any other spin that lay lowest in PBEsol but that neither of the two could hold, and the hybrid hasn't tested any other charge. The valence-band top is the perfect cell's highest level, moved by r²SCAN's step from its k-point to the true top, and the gap of 1.9 eV is HSE06's by our DFT code.", "Its levels in HSE06 aren't settled, since not every run finished soundly.", "Counting from the valence-band top, the study from r²SCAN+rVV10's energies, in the same gap, has (+1/0) at 0.62 eV.", "These further numbers aren't settled. HSE06 has only a state at a charge of 0, and so no level."]}, "run_times": {"this_property": ["Our DFT code, r²SCAN single point, 2 runs (8 atoms): 6 s (75 k-points) and 8 s (200 k-points) on 4 vCPUs (AMD EPYC).", "Our DFT code, r²SCAN single point with band energies, 3 runs (8 atoms): from 6 s (75 k-points, bands at 3 k-points) to 10 s (5×5×5 k-mesh, bands at 4 k-points) on 4 vCPUs (AMD EPYC), summing to 26 s.", "Our DFT code, HSE06 single point (8 atoms, 75 k-points): 26 s on 16 vCPUs (AMD EPYC).", "Our DFT code, r²SCAN DFPT Γ-point phonons, permittivity and Born charges with their ground state (8 atoms, 147 k-points, further k-points of its own for the field's response): 54 s on 16 vCPUs (AMD EPYC).", "pydefect, finite-size charge corrections, 9 runs: 2 s each on 4 vCPUs (AMD EPYC), summing to 18 s.", "Its runs, timed or not, include those on the perfect crystal, and the semilocal search for the defect's structures."]}}